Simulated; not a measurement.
{"formula": "AgCuZnSnSe4", "space_group": "I-4", "property": "point defect", "of": {"defect": "Se vacancy"}, "method": {"name": "HSE06 supercell at one k-point, with the atoms held where r²SCAN+rVV10 left them after a search in PBEsol, and corrected for its size", "program": "VASP 6.6.1, with our DFT code for the band gap and the permittivities, and pydefect 0.10.1 for the correction", "known_error": "Seven anion vacancies' levels were 0.5 eV from measured ones on average."}, "notes": ["The remaining notes are on the crystal's structure and ground state.", "r²SCAN+rVV10 puts Cu's and Ag's filled d levels too high, so such a compound's gap is typically 0.6 to 1.1 eV too narrow, and can close."], "caution": "Some of these results are doubtful; see the notes after them.", "values": {"host_band_gap_eV": 0.79, "stable_charges": [0], "further_charges_may_be_stable": true, "transition_levels": []}, "structure": {"cell": {"a": 5.804, "c": 11.531}, "sites": [["Ag", "2a", 0, 0, 0], ["Cu", "2c", 0, 0.5, 0.25], ["Zn", "2b", 0, 0, 0.5], ["Sn", "2d", 0, 0.5, 0.75], ["Se", "8g", 0.2257, 0.2497, 0.3727]], "relaxed_in": "r²SCAN+rVV10", "starting_structure": "a calculated one from the Open Quantum Materials Database"}, "ground_state": {"method": "r²SCAN+rVV10", "program": "our DFT code", "energy_above_hull_meV_per_atom": 21, "magnetic_order": "none"}, "notes_on_the_results": {"notes": ["Charges from +2 to 0 were calculated, in a supercell of 48 atoms whose images lie 10.8 Å apart. There, at one mean-value k-point, away from Γ, VASP relaxed six defect structures with PBEsol, and then, with r²SCAN+rVV10, the best at each charge that the defect held. A relaxation stops, often at its first step in the second functional, once it is predicted to gain under 4 meV more in the first or 8 meV in the second, and that gain is counted. One that runs out of steps may have up to 50 meV left. The size correction (after Kumagai and Oba) uses a static permittivity of 12.4 to 12.9 by axis, from our DFT code's perturbation theory with r²SCAN. That functional gives this crystal a direct gap of only 0.13 eV, so the permittivity is a rough one, from a coarse k-mesh that avoids the points of high symmetry.", "VASP then ran HSE06 on one of the defect's structures and on the perfect cell, with the atoms held. Those are the states that were stable in r²SCAN or might become so, and the hybrid hasn't tested any other charge. The valence-band top is the perfect cell's highest level, moved by r²SCAN's step from its k-point to the true top, and the gap of 0.8 eV is HSE06's by our DFT code. These values leave out spin–orbit coupling, which narrows the ground state's gap by 0.04 eV.", "The defect is neutral at every Fermi level, with no level found in the gap. No positive state was found to be stable in the gap. No negative state was found to be stable in the gap.", "Counting from the valence-band top, the study from r²SCAN+rVV10's energies, in the same gap, has no level in the gap.", "At a charge of 0, its nearest Cu (at first 2.41 Å away) moves about 0.6 Å outwards, its nearest Zn (at first 2.44 Å away) moves about 0.55 Å outwards, its nearest Sn (at first 2.58 Å away) moves about 0.5 Å inwards, and its nearest Ag (at first 2.61 Å away) moves about 0.65 Å inwards.", "No run was made at a negative charge, since the search stops where PBEsol shows no level of the defect's own for more electrons, so such a state isn't ruled out."]}, "run_times": {"this_property": ["Our DFT code, r²SCAN single point, 2 runs (8 atoms): 15 s (200 k-points) and 30 s (4×4×4 k-mesh) on 4 vCPUs.", "Our DFT code, r²SCAN single point with band energies, 4 runs (8 atoms): from 11 s (5×5×5 k-mesh, bands at 4 k-points) to 27 s (128 k-points, bands at 97 k-points) on 4 vCPUs (Intel Xeon 6975P-C), summing to 64 s.", "Our DFT code, HSE06 single point with band energies, 2 runs (8 atoms, 75 k-points): 46 s (bands at 3 k-points) and 68 s (bands at 1 k-point) on 16 vCPUs (AMD EPYC).", "Our DFT code, HSE06 single point (8 atoms, 75 k-points): 39 s on 16 vCPUs (AMD EPYC).", "Our DFT code, r²SCAN DFPT permittivity and Born charges with their ground state (8 atoms, 4×4×4 k-mesh): 11 min on 4 vCPUs (Intel Xeon 6975P-C).", "Our DFT code, r²SCAN DFPT Γ-point phonons with their ground state (8 atoms, 4×4×4 k-mesh): 23 min on 4 vCPUs (AMD EPYC 9R45).", "pydefect, finite-size charge corrections, 3 runs: 2 to 3 s each on 4 vCPUs, summing to 8 s.", "Its runs, timed or not, include those on the perfect crystal, and the semilocal search for the defect's structures."]}}